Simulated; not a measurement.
{"formula": "InGeO3", "space_group": "P-31m", "property": "effective masses", "method": {"name": "r²SCAN without spin–orbit coupling or phonons, as the bare bands' conductivity masses, averaged over each edge's carriers at 300 K", "program": "The DFT code and BoltzTraP2 26.3.1", "known_error": "In our tests against HSE06 with spin–orbit coupling, r²SCAN's mean masses were 8% off for the electrons of 12 semiconductors and 13% off for the holes of nine, which were mostly too light."}, "notes": ["A carrier's mass is the harmonic mean over directions.", "The distance to the next band is the least at one k-point, among the states within 0.1 eV of the edge.", "Coordinates of k are in the reciprocal axes of the conventional cell.", "The remaining notes are on the crystal's structure and ground state.", "The gap of an oxide of Zn, Cd, In or tetravalent Sn in r²SCAN is often half the real one."], "values": {"electron_mass_mₑ": 0.26, "electron_masses_by_direction_mₑ": {"in the ab plane": 0.31, "along c": 0.2}, "electron_density_of_states_mass_mₑ": 0.26, "effective_density_of_conduction_states_at_300_K_per_cm3": 3.4e+18, "conduction_bottom_at": "A", "distance_to_the_next_conduction_band_eV": 3.86, "hole_mass_mₑ": 0.91, "hole_masses_by_direction_mₑ": {"in the ab plane": 1.8, "along c": 0.46}, "hole_density_of_states_mass_mₑ": 1.8, "effective_density_of_valence_states_at_300_K_per_cm3": 6.1e+19, "valence_top_at": "near k = (0.65, −0.31, 0.31)", "distance_to_the_next_valence_band_eV": 1.0}, "structure": {"cell": {"a": 5.316, "c": 5.959}, "sites": [["In", "2c", "1/3", "2/3", 0], ["Ge", "2e", 0, 0, 0.2967], ["O", "6k", 0.317, 0, 0.1973]], "relaxed_in": "r²SCAN", "starting_structure": "a calculated one from the Alexandria database"}, "ground_state": {"method": "r²SCAN", "program": "dft", "energy_above_hull_meV_per_atom": 82, "magnetic_order": "none"}, "run_times": {"this_property": ["r²SCAN single point with band energies, 3 runs (10 atoms, 81 k-points): from 5 s (bands at 1 k-point) to 8 s (bands at 40 k-points) on 4 vCPUs (AMD EPYC), summing to 21 s.", "r²SCAN single point with band energies, 4 runs (10 atoms, 81 k-points): from 6 s (bands at 193 k-points) to 7 s (bands at 249 k-points) on 16 vCPUs (AMD EPYC), summing to 25 s.", "BoltzTraP2, band interpolation and Boltzmann transport (10 atoms, 2 bands, 497 irreducible k-points): 30 s on 4 vCPUs (Intel Xeon).", "Together these used 10 vCPU-minutes."]}}